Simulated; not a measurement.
{"step": "COOH* → CO2* + H*", "face": "CsCl-type RuSi(110)", "about": "Part of a network of reactions for the thermal atomic layer deposition of RuSi on itself. The slab was cut from the crystal at rev-vdW-DF2's lattice (a = 2.931 Å), and is 6.3 Å thick, with its lowest 50% of atoms held and Ru and Si outermost. In rev-vdW-DF2 it had the lowest surface energy of 8 endings of 5 low-index faces that aren't polar, each in its smallest cell, at chemical potentials midway between those of the film's equilibria with its two neighbouring solids. In rev-vdW-DF2's tests of this slab with Cl, CO and an adatom, a finer k-mesh than the energies' moved an energy of adsorption by up to 0.03 eV (1.5%), a wider cell (where the site was the same) by 0.02 eV (1.1%), and more held layers by 0.04 eV (2.2%), where the percentages are of those energies' mean size. The film is taken to be this form of the crystal, though it may grow in another, or be amorphous.", "method": "Plane-wave PAW DFT in our DFT code. rev-vdW-DF2 made the structures and vibrations, from starts that learned potentials proposed, and r²SCAN+rVV10, optB88-vdW and RPBE are single points on those structures. optB88-vdW is close kin to rev-vdW-DF2, so their agreement shows little, and RPBE has no dispersion, so it binds large fragments too weakly. A star marks what is adsorbed. Each fragment is alone in its cell on a clean face, where a film that grows is crowded and rough. Energies are electronic, with no zero-point energy unless they say so. The slab is Ru32Si32, with its lowest 32 atoms held, in a cell of 0.97 nm² by 22.5 Å, with a dipole correction. Its k-mesh is 2×2 shifted for structures and 3×3 for energies, which are extrapolated from a Gaussian smearing of 0.2 eV. Each energy had a search for lower electronic states. rev-vdW-DF2's also tested for a magnet, and the other methods have spin only where it found one. Wavenumbers are with the slab held still, so by the reduced mass the stretch of a bond to one of its atoms is too low, by up to about half where that atom is much the lighter. Reactants and products are each at their lowest found, and apart, from runs that aren't among those timed here. Atoms count as bonded within 1.22 times the sum of their covalent radii plus 0.1 Å, and hollows of different stacking aren't told apart.", "search": "The learned potential PET-MAD began 18 scans and 40 guesses with the bonds half made, and refined the lowest, which it also tried at 24 other places. Another learned potential climbed from 32 copies of the lowest tops. DFT tried 2 of the lowest paths, and a lower one may exist. Moves between sites and conformers are taken to be faster than the step. One calculator jumped between all these structures, which is the likely cause of any warning on its trajectory's energy.", "known_errors": ["Against 15 barriers of small molecules on Ru, Rh, Ir and NiAl, derived from measurements (three are those of functionals that match molecular beams, one of them RPBE), the mean absolute error was 0.41 eV (46% of the mean size) in rev-vdW-DF2, 0.50 (55%) in r²SCAN+rVV10, 0.35 (39%) in optB88-vdW and 0.16 (18%) in RPBE. On average rev-vdW-DF2 put the 7 from the gas 0.56 eV (77%) too low, the 5 splittings on the surface 0.29 eV (31%) too low and the 3 recombinations 0.28 eV (22%) too high. In rev-vdW-DF2, 29 differences between them of over 0.2 eV (0.87 on average) were 58% off, and 86% had the right sign. So rev-vdW-DF2 missed our pass mark (0.2 eV and 25%, with differences under 50% off and 85% right in sign). RPBE met it. Trends between faces are barely tested. No measured case had a halogen, a precursor or a large ligand, or was on Mo or a silicide.", "A random 162 steps were searched again on PET-MAD alone, about three times as hard and from another seed. In rev-vdW-DF2 its top was over 0.1 eV lower (about 14% of a typical barrier) in 24, and that much higher in 11. Only 10 of the lower ones were converged saddles that lead to the products, and those were at most 0.5 eV lower.", "As a test of the program alone, VASP made r²SCAN+rVV10 single points on the same structures for 1099 steps of smaller fragments without spin. Its barriers differed from our DFT code's by a mean 0.004 eV (0.6% of their mean size), and by at most 0.03."], "outcome": "The top is a saddle that was converged on DFT's forces, with a negative curvature along its mode. DFT relaxations from its two sides gave the structures before and after it. Those could stop at 0.05 eV/Å, so either may be a shelf and no true minimum.", "top_above_the_reactants_eV": {"rev-vdW-DF2": 1.05, "r²SCAN+rVV10": 1.24, "optB88-vdW": 1.04, "RPBE": 1.17, "range": "0.20 eV, 18% of their mean size (0.20 eV without RPBE)"}, "reaction_energy_eV": {"rev-vdW-DF2": 0.12, "r²SCAN+rVV10": 0.1, "optB88-vdW": 0.1, "RPBE": -0.26, "range": "0.38 eV, 262% of their mean size (0.02 eV without RPBE)", "signs": "differ, but only by RPBE's"}, "rates": {"about": "By transition-state theory, at kT/h over the highest in free energy of the top and the two sides, with no tunnelling, diffusion or count of equivalent paths. Where two fragments meet, a constant is per site, and is to be multiplied by both coverages. The adsorbate's atoms vibrate harmonically on a rigid slab, with imaginary modes and those under 50 cm⁻¹ raised to that, which understates the entropy of what is loosely bound.", "°C": [200, 300, 400], "forward": {"rev-vdW-DF2_zero_point_change_to_the_top_eV": -0.22, "rev-vdW-DF2_prefactor_over_the_top_at_300_°C_per_s": "4.5e+12", "log10_rate_constant_per_s": {"rev-vdW-DF2": [3.7, 5.3, 6.5], "r²SCAN+rVV10": [1.7, 3.7, 5.1], "optB88-vdW": [3.9, 5.4, 6.6], "RPBE": [2.5, 4.3, 5.6], "range": [2.2, 1.7, 1.5], "range_without_RPBE": [2.2, 1.7, 1.5]}}, "backward": {"rev-vdW-DF2_zero_point_change_to_the_top_eV": -0.06, "rev-vdW-DF2_prefactor_over_the_top_at_300_°C_per_s": "8.9e+09", "log10_rate_constant_per_s": {"rev-vdW-DF2": [0.7, 2.3, 3.4], "r²SCAN+rVV10": [-1.5, 0.5, 1.8], "optB88-vdW": [0.7, 2.2, 3.3], "RPBE": [-4.5, -2.1, -0.3], "range": [5.2, 4.4, 3.7], "range_without_RPBE": [2.2, 1.8, 1.6]}}}, "in_rev-vdW-DF2": {"apart": {"COOH*": "O to 1 Si; C to 1 Ru", "H*": "H to 1 Ru", "CO2*": "no bond to the slab"}, "along_the_path": {"before": {"eV_against_the_top_on_the_structures_mesh": -1.06, "parting_O3–H4_Å": 0.98, "bonded": "O to 1 Si; C to 1 Ru"}, "top": {"eV_against_the_top_on_the_structures_mesh": 0.0, "parting_O3–H4_Å": 1.43, "bonded": "O to 1 Si; C to 1 Ru and 1 Si; H to 1 Ru"}, "after": {"eV_against_the_top_on_the_structures_mesh": -0.77, "parting_O3–H4_Å": 3.23, "bonded": "O to 1 Si; C to 1 Ru and 1 Si; H to 1 Ru"}}, "at_the_top": {"bonds_to_the_slab_Å": {"O1–Si(s)": [1.81], "C2–Ru(s)": [2.06], "C2–Si(s)": [2.39], "H4–Ru(s)": [1.86]}, "own_bonds_Å": {"O1–C2": 1.34, "C2–O3": 1.26}, "bader_charge_e": -0.89, "bader_charges_e": {"O1": -1.27, "C2": 1.23, "O3": -1.05, "H4": 0.2}, "work_function_eV": {"clean": 5.14, "with_it": 5.68}, "d_band_centre_of_the_bonded_atoms_when_clean_eV": -1.33, "largest_move_of_a_slab_atom_Å": 0.54, "wavenumbers_cm-1": "1278i 120 164 240 358 424 513 644 737 952 1105 1485", "structure_Å": "O1 0.00 0.00 2.19; C2 0.13 -1.28 1.81; O3 -0.25 -2.22 2.56; H4 -0.52 -3.24 1.59; Si(s) -0.02 0.74 0.54; Ru(s) 0.80 -1.61 -0.11; Ru(s) -0.87 -4.02 -0.07"}}, "run_times": ["a search for a fragment's poses with the learned potential PET-MAD (68 atoms): 488 s on 16 vCPUs (AMD EPYC).", "a search for a step's saddles with the learned potential PET-MAD (68 atoms): 668 s on 16 vCPUs (AMD EPYC).", "rev-vdW-DF2 search for a saddle and its ends in our DFT code, with the learned potential PET-MAD choosing the steps (68 atoms): 487 s on 16 vCPUs (AMD EPYC).", "rev-vdW-DF2 relaxation of a slab in our DFT code (64 atoms): 22 s on 16 vCPUs (AMD EPYC).", "rev-vdW-DF2 single point on a slab in our DFT code, with a search for lower electronic states, 3 runs (64 to 68 atoms): 13 to 268 s each on 16 vCPUs (AMD EPYC).", "r²SCAN+rVV10 single point on a slab in our DFT code, with a search for lower electronic states, 2 runs (64 to 68 atoms): 57 to 123 s each on 16 vCPUs (AMD EPYC).", "optB88-vdW single point on a slab in our DFT code, with a search for lower electronic states, 2 runs (64 to 68 atoms): 25 to 62 s each on 16 vCPUs (AMD EPYC).", "RPBE single point on a slab in our DFT code, with a search for lower electronic states, 2 runs (64 to 68 atoms): 15 to 38 s each on 16 vCPUs (AMD EPYC).", "searches for saddles and their ends with a learned potential, and not DFT (68 atoms): 5 s on one shared H100.", "rev-vdW-DF2 force constants of an adsorbate by finite differences in our DFT code (68 atoms): 344 s on 16 vCPUs (AMD EPYC)."]}